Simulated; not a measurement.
{"material": "amorphous La₈₈Si₁₂ oxynitride with 18% N", "nominal_atomic_percent": {"La": 36.2, "N": 10.6, "O": 48.27, "Si": 4.94}, "how_its_cells_were_made": "The learned potential PET-MAD-S 1.6 cooled 6 melts of about 102 atoms (starting temperature 3500 to 4000 K) at 77 to 240 K/ps, with its pressure corrected to DFT's, to 45% of their starting temperature, and then to 300 K in a few ps. VASP, in r²SCAN+rVV10 without spin, then relaxed each glass's atoms and volume at 0 K. Springs kept the hot anions from pairing. So fast a quench leaves more disorder than a real glass has, and the composition may really crystallise or unmix.", "cell": "Number 2 of 6. One cell's values scatter about the glass's.", "atoms_in_the_cell": {"La": 37, "N": 11, "O": 49, "Si": 5}, "structure": {"method": "A learned potential's quench, last relaxed in r²SCAN+rVV10 by our DFT code.", "cubic_cell_side_angstrom": 12.041, "positions_angstrom": {"La": [[5.27, 3.5, 2.26], [6.58, 2.64, 10.75], [5.66, 11.14, 4.07], [11.76, 8.75, 8.18], [2.82, 3.95, 11.43], [3.19, 9.39, 10.29], [2.88, 1.23, 4.9], [5.91, 6.52, 11.56], [11.25, 0.65, 2.91], [9.16, 6.72, 10.11], [5.69, 11.7, 8.35], [0.76, 6.72, 5.17], [3.94, 8.63, 6.25], [3.3, 6.74, 2.08], [6.71, 7.35, 3.64], [0.12, 3.11, 6.35], [1.61, 9.81, 3.14], [9.19, 11.61, 9.48], [7.92, 1.09, 1.82], [3.68, 4.83, 5.13], [6.73, 1.93, 5.88], [5.61, 10.07, 0.75], [9.23, 4.99, 5.28], [2.62, 0.94, 1.49], [0.57, 6.81, 11.79], [11.85, 10.25, 12.04], [9.0, 4.55, 1.2], [11.0, 2.23, 11.36], [9.83, 7.74, 1.81], [9.07, 2.95, 8.37], [6.23, 5.37, 7.87], [10.11, 0.29, 6.05], [8.21, 8.69, 6.71], [0.79, 0.19, 8.81], [3.69, 2.5, 8.22], [2.53, 6.1, 8.48], [0.62, 4.0, 2.59]], "N": [[7.17, 3.16, 0.99], [4.15, 1.99, 11.83], [8.77, 1.64, 10.43], [7.32, 10.56, 2.25], [9.05, 0.05, 3.83], [5.65, 8.77, 10.95], [0.61, 1.91, 4.24], [9.1, 9.2, 4.1], [3.47, 0.37, 9.45], [4.74, 9.3, 8.41], [3.41, 11.39, 3.41]], "O": [[1.02, 4.13, 9.45], [10.59, 4.54, 10.43], [1.55, 8.59, 1.02], [7.52, 3.96, 6.64], [3.61, 11.29, 11.96], [11.11, 1.73, 8.31], [11.62, 8.18, 3.5], [8.24, 0.4, 7.43], [11.97, 6.51, 9.36], [7.69, 6.69, 6.01], [10.97, 10.97, 7.86], [9.73, 2.6, 5.91], [1.74, 7.95, 7.15], [11.31, 0.05, 10.75], [11.06, 5.8, 1.38], [5.15, 0.09, 6.11], [4.49, 2.88, 6.0], [1.79, 5.3, 0.93], [5.14, 5.64, 3.5], [0.79, 11.5, 1.65], [4.25, 4.56, 9.35], [0.96, 9.94, 9.87], [9.56, 8.23, 8.53], [10.05, 10.41, 1.84], [6.84, 7.39, 8.99], [2.72, 7.1, 10.6], [2.03, 5.46, 3.64], [8.52, 5.82, 3.15], [1.79, 4.87, 6.56], [8.17, 6.64, 0.23], [4.33, 6.4, 6.79], [5.86, 0.1, 10.87], [1.05, 2.52, 0.56], [6.04, 9.02, 5.18], [11.6, 10.53, 4.64], [10.11, 2.35, 1.56], [10.8, 4.71, 7.83], [11.45, 4.88, 4.69], [6.0, 2.11, 8.36], [6.28, 1.55, 3.49], [10.79, 8.26, 5.97], [3.19, 2.73, 3.03], [7.31, 9.97, 8.94], [5.38, 7.89, 1.64], [1.84, 1.49, 7.09], [4.51, 5.09, 0.61], [2.72, 8.04, 4.23], [10.64, 8.22, 11.66], [7.57, 4.74, 9.75]], "Si": [[11.64, 4.91, 9.22], [6.13, 8.85, 9.32], [4.23, 0.49, 10.99], [10.75, 9.11, 4.56], [8.85, 10.56, 3.04]]}}, "density": {"method": "The volume that VASP's r²SCAN+rVV10 gave after the learned potential's quench.", "known_error": "It was 4% from the measured density (root mean square) in 45 oxide glasses and dense films.", "g_per_cm3": 5.91}, "thermal_conductivity": {"method": "Calculated by the harmonic theory of Allen and Feldman, in r²SCAN+rVV10 without spin, by our plane-wave PAW DFT code. That relaxed the cell's atoms again at its volume, to 0.003 eV/Å, and found its force constants by perturbation theory, at 500 eV and Γ. They were interpolated to 4×4×4 wavevectors, with the long-ranged forces of the Born charges. A mode's diffusivity sums its couplings to the others by the heat flux, and we gave that sum's delta function a Gaussian's standard deviation of 0.8 meV, which is four spacings of the lower half of the modes. The modes have Bose–Einstein statistics, and the structure is frozen at every temperature. Anharmonicity, the long free paths of sound waves, any electrons' heat and a film's interfaces are left out.", "known_error": "It usually reads low, and it failed its check on films. For about 55 bulk oxide glasses at room temperature, it gave a median 0.8 of the measured value, and 0.65 to 1.1 for eight in ten. About a quarter of those were measured as diffusivities, which we multiplied by our own heat capacities. For 19 oxide and nitride films the median was 0.8 too, but that range was 0.5 to 1.6, and it predicted the changes between one laboratory's films no better than assuming none. In–Zn and In–Ga–Zn oxides read 0.45 to 0.75, and no oxide of Hf or Zr could be checked. Other temperatures are nearly unchecked, and the cold values can be much lower still, as Si₃N₄'s was at 100 K.", "cautions": ["Some of these results are doubtful; see the notes after them."], "at_300_k_w_per_m_k": 0.689, "along_x_y_and_z_at_300_k_w_per_m_k": [0.682, 0.696, 0.688], "by_temperature_w_per_m_k": {"100 K": 0.42, "150 K": 0.536, "200 K": 0.61, "250 K": 0.657, "300 K": 0.689, "400 K": 0.725, "500 K": 0.744, "600 K": 0.755}, "notes_on_the_results": {"cautions": ["In this cell, some interpolated modes away from Γ are imaginary, and are left out."]}}, "dielectric_response": {"method": "Perturbation theory in r²SCAN+rVV10 by our DFT code, on a shifted 2×2×2 mesh, with the ions' part from the harmonic modes at Γ. One soft mode can dominate that part in a cell.", "known_error": "These weren't themselves checked against measurements. In 356 oxide cells both constants were a median 2% above those of a method in VASP, whose static constant erred by about 25% against measured oxides. That one was 1.6 to 1.8 times too high for five of nine films with much La or Zr, and only 0.4 to 0.6 of the four highest measured constants, those of Nb₂O₅, SrTa₂O₆, LaLuO₃ and a bismuth borate.", "electronic_dielectric_constant": 4.57, "static_dielectric_constant": 34.4, "mean_born_charges_e": {"La": 4.02, "N": -3.16, "O": -2.63, "Si": 2.97}}, "notes_on_the_results": {"remarks": ["1 of the 6 melts showed Bragg peaks at first, and ended amorphous only when cooled again, faster."]}, "run_times": ["r²SCAN+rVV10 relaxation, perturbation theory with a field and Allen–Feldman sums in our DFT code (102 atoms): 1,019 s on 16 vCPUs (AMD EPYC)."]}